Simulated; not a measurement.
{"formula": "BaSi2", "space_group": "Pnma", "property": "point defect", "of": {"defect": "N on Si's site", "site": ["Si", "4c", 0.1981, 0.25, 0.4668]}, "method": {"name": "HSE06 supercell at one k-point, with the atoms held where r²SCAN left them after a search in PBEsol, and corrected for its size", "program": "VASP 6.6.1, with our DFT code for the band gap and the permittivities, and pydefect 0.10.1 for the correction", "known_error": "Twenty donors' levels were 0.13 eV from measured ones on average, but the eight deeper than 0.1 eV were 0.3 off and the worst 1.2."}, "notes": ["Only the nearest neighbours are listed, so longer bonds may be left out."], "caution": "Some of these results are doubtful; see the notes after them.", "structure": {"cell": {"a": 9.019, "b": 6.762, "c": 11.604}, "sites": [["Ba", "4c", 0.0142, 0.25, 0.1922], ["Ba", "4c", 0.3418, 0.25, 0.9047], ["Si", "4c", 0.1981, 0.25, 0.4668], ["Si", "4c", 0.4141, 0.25, 0.5897], ["Si", "8d", 0.1948, 0.0733, 0.6446]], "relaxed_in": "r²SCAN", "starting_structure": "a measured one from the Crystallography Open Database"}, "values": {"host_band_gap_eV": 1.28, "stable_charges": [1, 0, -1], "transition_levels": [{"charges": "+1/0", "above_valence_band_eV": null, "below_conduction_band_eV": null}, {"charges": "0/-1", "above_valence_band_eV": null, "below_conduction_band_eV": null}]}, "ground_state": {"method": "r²SCAN", "program": "our DFT code", "energy_above_hull_meV_per_atom": 0, "magnetic_order": "none"}, "notes_on_the_results": {"notes": ["Charges from +1 to −1 were calculated, in a supercell of 48 atoms whose images lie 11.3 Å apart. There, at one mean-value k-point, away from Γ, VASP relaxed 14 defect structures with PBEsol, and then, with r²SCAN, the best at each charge that the defect held. A relaxation stops, often at its first step in the second functional, once it is predicted to gain under 4 meV more in the first or 8 meV in the second, and that gain is counted. One that runs out of steps may have up to 50 meV left. The size correction (after Kumagai and Oba) uses a static permittivity of 16.7 to 17.9 by axis. Of three sites it is on the one that is lowest at a charge of +1, by 0.02 and 0.14 eV in PBEsol. Its other charges were started only there, and on another site its levels may differ.", "VASP then ran HSE06 on three of the defect's structures and on the perfect cell, with the atoms held. Those are the states that were stable in r²SCAN or might become so, and the hybrid hasn't tested any other charge. The valence-band top is the perfect cell's highest level, moved by r²SCAN's step from its k-point to the true top, and the gap of 1.3 eV is HSE06's by our DFT code.", "A carrier is widely spread in the hybrid. In so small a cell its exchange with itself and the size correction then make its level too deep, so that isn't settled.", "As the Fermi level rises through the gap, the defect's charge goes from +1 to 0, then −1. (+1/0) isn't settled, and came out 1.10 eV above the valence-band top and 0.18 eV below the conduction-band bottom. (0/−1) isn't settled, and came out 1.20 eV above the valence-band top and 0.08 eV below the conduction-band bottom.", "Counting from the valence-band top, the study from r²SCAN's energies, in the same gap, has (+1/−1) at 1.12 eV.", "At a charge of +1, it has 3 Si at 1.87 to 1.91 Å, where Si had 3 Si at 2.38 to 2.42 Å, and lies 1.2 Å off the site, and one Si atom has moved 1.2 Å towards the defect's site. At a charge of 0, with one unpaired electron and 55% of the atoms' spin on six Ba, one N and one Si, it has 3 Si at 1.88 to 1.91 Å, where Si had 3 Si at 2.38 to 2.42 Å, and lies 1.7 Å off the site, and one Si atom has moved 2.0 Å towards the defect's site. At a charge of −1, it has 2 Si at 1.82 to 1.85 Å, where Si had 3 Si at 2.38 to 2.42 Å (of which 1 Si is now 3.09 Å away), and lies 1.8 Å off the site.", "At a charge of 0 a carrier has a wide orbital, which in so small a cell gains up to 0.09 eV too much by exchange with itself, so it may be bound that much less.", "The remaining notes are on the crystal's structure and ground state.", "The crystal's relaxation moved far from the starting structure.", "At its size, the gap in r²SCAN is typically 20 to 40% too narrow, by our tests, and can be under half the real one."]}, "run_times": {"this_property": ["Our DFT code, r²SCAN single point (24 atoms, 18 k-points): 18 s on 4 vCPUs (AMD EPYC).", "Our DFT code, HSE06 single point with band energies (24 atoms, 18 k-points, bands at 2 k-points): 2.4 min on 32 vCPUs (AMD EPYC).", "Our DFT code, r²SCAN single point with band energies (24 atoms, 32 k-points, bands at 4 k-points): 31 s on 4 vCPUs (AMD EPYC).", "Our DFT code, r²SCAN DFPT Γ-point phonons, permittivity and Born charges with their ground state (24 atoms, 36 k-points, further k-points of its own for the field's response): 2.4 min on 16 vCPUs (AMD EPYC).", "pydefect, finite-size charge corrections, 15 runs: 2 to 3 s each on 4 vCPUs (AMD EPYC), summing to 38 s.", "Its runs, timed or not, include those on the perfect crystal, and the semilocal search for the defect's structures."]}}